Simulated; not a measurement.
{"formula": "BAs", "crystal": "BAs", "space_group": "F-43m", "property": "how much a point defect lowers the lattice thermal conductivity", "of": {"defect": "Fe on B's site", "site": "4a (0, 0, 0)", "charge": 0, "unpaired_electrons": 1, "guest's_distance_from_that_site_in_r²SCAN_Å": 0.07, "masses_amu": {"Fe": 55.8, "B": 10.8}, "1e20_per_cm3_as_percent_of_the_atoms": 0.14}, "series": ["Defects on B's site in BAs, at a charge of 0, as scatterers of heat", "Fe on B's site in BAs, at each charge, as a scatterer of heat", "Fe on B's site in different crystals, at a charge of 0, as a scatterer of heat"], "method": {"programs": "VASP 6.6.1 for the forces, phono3py 4.13 for three-phonon scattering and the Boltzmann equation, FourPhonon 1.3 for four-phonon scattering, and our own scripts for the sum over the three lowest branches, isotope scattering (by Tamura's formula), relaxations, force constants and T-matrix", "steps": ["The defect's spin and starting structure were taken from a separate search of ours in VASP, among several structures.", "It was relaxed in r²SCAN in supercells of 64 and 216 sites, and from r²SCAN's structure in HSE06 and in PBEsol in 64, each at that method's own lattice constants, with its spin held. Its distances and stretching constants are given for the large supercell in r²SCAN, and for the small one in the other two. ", "In each of those, force constants were calculated for the guest and its first neighbours, and for any far-moved or spin-bearing atoms and their neighbours, by moves of ±0.02 Å, with symmetry used for equivalent atoms. In r²SCAN's small supercell that was done for the nearest 17 atoms, out to about the second neighbours, and every method takes the outer ones' part from there. HSE06 and PBEsol take the change from the small supercell to the large one from r²SCAN. Further out, to about 9 Å, the change in the force constants comes from the defect's strain and the pure crystal's third-order constants.", "Each phonon's rate of scattering is the T-matrix's, which holds to all orders for one defect in an endless crystal (after Mingo and others, 2010). It's averaged over the defect's orientations, multiplied by the concentration, and added to the phonon's other rates. A rate that is given for a frequency is a weighted mean over the phonons within about 12% of it, each scaled to it as the fourth power (or within about 20% and as the square, for the pure crystal's). So near a sharp resonance it can be far from the rate at that very frequency. Mass and bonds interfere, so their separate parts don't add up to the whole. A resonance here is a frequency at which one scattering channel's phase shift rises through an odd multiple of π/2, where that channel scatters as strongly as it can. It may be sharp or very broad, and is counted only if the shift goes on by at least 0.1π before it falls back. The shifts are found with the crystal's spectrum smoothed over about 0.2% of its highest frequency, so a resonance that needs a sharper feature of that spectrum, such as a flat band's edge, isn't counted. In 200 tests on coarser grids of frequencies and wavevectors, 96% gave the same result within 3%. In the others the lowest resonance moved by up to 60%, or was found on only one grid.", "The pure crystal was relaxed in each method, at 0 K and with no thermal expansion. HSE06's was relaxed in r²SCAN with the hybrid's change in the forces and stress added, as found in a supercell of 64 atoms.", "Its harmonic force constants come from moving each atom by ±0.02 Å, in r²SCAN in a supercell of 216 atoms. HSE06's and PBEsol's are those, plus the method's own difference from r²SCAN in 64 atoms. Each supercell has one k-point, away from Γ, and a cutoff of 420 eV. The dipoles' long-range part has VASP's Born charges in PBEsol, and the electronic permittivity in r²SCAN from our DFT code.", "Its third- and fourth-order constants were fitted to the forces in small, randomly shaken supercells, in r²SCAN and in PBEsol. HSE06 has no fit of its own. It takes r²SCAN's, with the third order multiplied by 1.04, the ratio of the two methods' cubic forces in one shaken supercell.", "The conductivity is the lattice's alone, with three-phonon, four-phonon and natural isotope scattering, and is a mean over directions unless one is named. Relaxation times were summed over a mesh of 29,791 wavevectors, except in the three lowest branches, which our own script summed over 6,000 distinct ones that crowd towards Γ. There the three- and four-phonon rates are interpolated, with the three-phonon ones near Γ calculated on meshes two and four times as fine. For longer waves than were calculated, both are taken to fall as the square of the frequency. What the full solution of the Boltzmann equation adds to the relaxation times' result was taken from a mesh of 9,261 wavevectors, and the tunnelling between branches was added."], "known_error": "This method missed our pass mark against measurements at 300 K. For 11 impurities that give few free carriers, r²SCAN's added thermal resistivity is typically off by a factor of 1.6, either way, where the mark was 1.5. The worst three are off by 2.5 to 3, and the conductivity itself typically by 22%. Of 21 pairs of their samples that differ clearly, 15 are in the right order. A twelfth impurity gave no result. The change in the force constants is cut off beyond the nearest atoms, in every method alike. Against r²SCAN's own forces for a frozen sound wave, on ten dopants, that put the bonds' part of the scattering off by about 10% in the middle of the acoustic band, and by a typical factor of 1.5 (2.7 at worst) at the lowest frequencies tested, either way. Against published calculations of 12 defects, r²SCAN's added resistivity is within 40% for nine. For three shallow dopants it's about two to four times smaller than theirs, which we haven't explained."}, "results": {"r²SCAN": {"mean_conductivity_at_300_K_W_per_m_K": {"pure": 1450, "1e17 per cm³": 1400, "1e18 per cm³": 1110, "1e19 per cm³": 421, "1e20 per cm³": 76.6, "1e21 per cm³": 11.7}, "defects_per_cm3_that_lower_it_by": {"a tenth": 3.5e+17, "half": 3.7e+18}, "with_1e20_defects_per_cm3": {"fall_at_300_K_percent": 95, "added_thermal_resistivity_at_300_K_m_K_per_kW": 12, "conductivity_at_300_K_with_part_of_the_scattering_W_per_m_K": {"the change of mass alone": 316, "the change of the bonds alone": 84.2}, "other_conductivities_W_per_m_K": {"at 200 K": {"pure": 2620, "with_defects": 80.6}, "at 400 K": {"pure": 882, "with_defects": 72.6}, "at 600 K": {"pure": 435, "with_defects": 64.8}, "with boundaries that limit free paths to 20 nm, at 300 K": {"pure": 24.7, "with_defects": 16.8}, "with boundaries that limit free paths to 100 nm, at 300 K": {"pure": 111, "with_defects": 38.4}, "with boundaries that limit free paths to 1000 nm, at 300 K": {"pure": 617, "with_defects": 59.6}}, "below_which_half_of_the_heat_is_carried_by_relaxation_times_at_300_K": {"frequency_THz": {"pure": 5.7}, "free_path_nm": {"pure": 870}}, "mean_scattering_rates_of_phonons_at_300_K_per_ns": {"1.5 THz": {"by_the_defects": 220, "by_their_mass_alone": 0.089, "by_their_bonds_alone": 130, "in_the_pure_crystal": 3.8}, "2 THz": {"by_the_defects": 380, "by_their_mass_alone": 0.32, "by_their_bonds_alone": 630, "in_the_pure_crystal": 7.9}, "3 THz": {"by_the_defects": 60, "by_their_mass_alone": 2.4, "by_their_bonds_alone": 76, "in_the_pure_crystal": 8.1}, "4 THz": {"by_the_defects": 130, "by_their_mass_alone": 17, "by_their_bonds_alone": 73, "in_the_pure_crystal": 4.7}, "6 THz": {"by_the_defects": 79, "by_their_mass_alone": 16, "by_their_bonds_alone": 75, "in_the_pure_crystal": 3.8}, "8 THz": {"by_the_defects": 61, "by_their_mass_alone": 7.3, "by_their_bonds_alone": 59, "in_the_pure_crystal": 9.2}}}, "lowest_resonance": {"frequency_THz": 1.8}, "the_guest's_neighbours": [{"to": "4 As", "distance_Å": 2.21, "stretching_constant_eV_per_Å2": 12.7}], "B's_neighbours_in_the_pure_crystal": [{"to": "4 As", "distance_Å": 2.07, "stretching_constant_eV_per_Å2": 8.2}], "principal_stiffnesses_against_moving_that_atom_alone_eV_per_Å2": {"Fe": [18.4, 18.4, 23.4], "B in the pure crystal": [16.8, 16.8, 16.8]}}, "HSE06": {"mean_conductivity_at_300_K_W_per_m_K": {"pure": 1620, "1e17 per cm³": 1550, "1e18 per cm³": 1190, "1e19 per cm³": 413, "1e20 per cm³": 69.6, "1e21 per cm³": 10.6}, "defects_per_cm3_that_lower_it_by": {"a tenth": 2.8e+17, "half": 3e+18}, "with_1e20_defects_per_cm3": {"fall_at_300_K_percent": 96, "added_thermal_resistivity_at_300_K_m_K_per_kW": 14, "conductivity_at_300_K_with_part_of_the_scattering_W_per_m_K": {"the change of mass alone": 338, "the change of the bonds alone": 74.4}, "other_conductivities_W_per_m_K": {"at 200 K": {"pure": 2810, "with_defects": 72.9}, "at 400 K": {"pure": 1010, "with_defects": 66.8}, "at 600 K": {"pure": 505, "with_defects": 61.0}, "with boundaries that limit free paths to 20 nm, at 300 K": {"pure": 25.3, "with_defects": 16.7}, "with boundaries that limit free paths to 100 nm, at 300 K": {"pure": 114, "with_defects": 37.0}, "with boundaries that limit free paths to 1000 nm, at 300 K": {"pure": 657, "with_defects": 55.8}}, "below_which_half_of_the_heat_is_carried_by_relaxation_times_at_300_K": {"frequency_THz": {"pure": 5.8}, "free_path_nm": {"pure": 960}}, "mean_scattering_rates_of_phonons_at_300_K_per_ns": {"1.5 THz": {"by_the_defects": 930, "by_their_mass_alone": 0.085, "by_their_bonds_alone": 530, "in_the_pure_crystal": 3.2}, "2 THz": {"by_the_defects": 170, "by_their_mass_alone": 0.3, "by_their_bonds_alone": 320, "in_the_pure_crystal": 6.8}, "3 THz": {"by_the_defects": 57, "by_their_mass_alone": 2.3, "by_their_bonds_alone": 67, "in_the_pure_crystal": 7.6}, "4 THz": {"by_the_defects": 160, "by_their_mass_alone": 16, "by_their_bonds_alone": 100, "in_the_pure_crystal": 4.7}, "6 THz": {"by_the_defects": 86, "by_their_mass_alone": 17, "by_their_bonds_alone": 83, "in_the_pure_crystal": 3.5}, "8 THz": {"by_the_defects": 76, "by_their_mass_alone": 7.3, "by_their_bonds_alone": 73, "in_the_pure_crystal": 8.4}}}, "lowest_resonance": {"frequency_THz": 1.6}, "the_guest's_neighbours": [{"to": "4 As", "distance_Å": 2.23, "stretching_constant_eV_per_Å2": 12.0}], "B's_neighbours_in_the_pure_crystal": [{"to": "4 As", "distance_Å": 2.06, "stretching_constant_eV_per_Å2": 8.9}], "principal_stiffnesses_against_moving_that_atom_alone_eV_per_Å2": {"Fe": [16.9, 16.9, 21.5], "B in the pure crystal": [17.8, 17.8, 17.8]}}, "PBEsol": {"mean_conductivity_at_300_K_W_per_m_K": {"pure": 1250, "1e17 per cm³": 1210, "1e18 per cm³": 996, "1e19 per cm³": 408, "1e20 per cm³": 78.7, "1e21 per cm³": 12.9}, "defects_per_cm3_that_lower_it_by": {"a tenth": 4.2e+17, "half": 4.4e+18}, "with_1e20_defects_per_cm3": {"fall_at_300_K_percent": 94, "added_thermal_resistivity_at_300_K_m_K_per_kW": 12, "conductivity_at_300_K_with_part_of_the_scattering_W_per_m_K": {"the change of mass alone": 315, "the change of the bonds alone": 86.1}, "other_conductivities_W_per_m_K": {"at 200 K": {"pure": 2250, "with_defects": 85.1}, "at 400 K": {"pure": 770, "with_defects": 73.6}, "at 600 K": {"pure": 382, "with_defects": 64.5}, "with boundaries that limit free paths to 20 nm, at 300 K": {"pure": 24.3, "with_defects": 16.6}, "with boundaries that limit free paths to 100 nm, at 300 K": {"pure": 108, "with_defects": 38.2}, "with boundaries that limit free paths to 1000 nm, at 300 K": {"pure": 569, "with_defects": 59.9}}, "below_which_half_of_the_heat_is_carried_by_relaxation_times_at_300_K": {"frequency_THz": {"pure": 5.4}, "free_path_nm": {"pure": 840}}, "mean_scattering_rates_of_phonons_at_300_K_per_ns": {"1.5 THz": {"by_the_defects": 200, "by_their_mass_alone": 0.1, "by_their_bonds_alone": 110, "in_the_pure_crystal": 3.5}, "2 THz": {"by_the_defects": 330, "by_their_mass_alone": 0.36, "by_their_bonds_alone": 560, "in_the_pure_crystal": 7.3}, "3 THz": {"by_the_defects": 60, "by_their_mass_alone": 3.0, "by_their_bonds_alone": 67, "in_the_pure_crystal": 6.9}, "4 THz": {"by_the_defects": 130, "by_their_mass_alone": 21, "by_their_bonds_alone": 98, "in_the_pure_crystal": 4.9}, "6 THz": {"by_the_defects": 71, "by_their_mass_alone": 13, "by_their_bonds_alone": 67, "in_the_pure_crystal": 4.0}, "8 THz": {"by_the_defects": 51, "by_their_mass_alone": 5.5, "by_their_bonds_alone": 50, "in_the_pure_crystal": 11}}}, "lowest_resonance": {"frequency_THz": 1.8}, "the_guest's_neighbours": [{"to": "4 As", "distance_Å": 2.2, "stretching_constant_eV_per_Å2": 13.0}], "B's_neighbours_in_the_pure_crystal": [{"to": "4 As", "distance_Å": 2.07, "stretching_constant_eV_per_Å2": 8.4}], "principal_stiffnesses_against_moving_that_atom_alone_eV_per_Å2": {"Fe": [18.4, 18.4, 23.4], "B in the pure crystal": [16.6, 16.6, 16.6]}}}, "agreement": "At 300 K, 1e20 of these defects per cm³ lower the mean conductivity by 95% in r²SCAN, 96% in HSE06 and 94% in PBEsol. So the methods agree closely on the added resistivity, whose largest value is 1.15 times the smallest. Beside that of the B that it replaces, the guest's mean stiffness is 19% higher in r²SCAN, 3% higher in HSE06 and 21% higher in PBEsol. In every method the change of the bonds alone scatters more than that of mass. The lowest resonance is at 1.8 THz in r²SCAN, 1.6 THz in HSE06 and 1.8 THz in PBEsol.", "structure": {"host": {"cell_in_Å": {"r²SCAN": {"a": 4.787}, "HSE06": {"a": 4.768}, "PBEsol": {"a": 4.778}}, "sites_in_r²SCAN": [["B", "4a", 0.0, 0.0, 0.0], ["As", "4c", 0.25, 0.25, 0.25]], "starting_structure": "a measured one from the Crystallography Open Database"}, "the_guest's_place_in_r²SCAN_as_fractions_of_the_cell": [0.992, 0.992, 0.008], "nearby_atoms_in_r²SCAN_in_Å_from_the_guest_with_x_along_a_and_y_in_the_plane_of_a_and_b": [["Fe", 0.0, 0.0, 0.0], ["As", 1.32, 1.32, 1.19], ["As", -1.19, 1.32, -1.32], ["As", 1.32, -1.19, -1.32], ["As", -1.28, -1.28, 1.28], ["B", -2.41, -2.41, -0.02], ["B", -2.36, 0.04, -2.45], ["B", 2.45, 0.04, 2.36], ["B", 0.02, -2.41, 2.41], ["B", 2.45, -2.36, -0.04], ["B", 0.04, -2.36, -2.45], ["B", -2.36, 2.45, -0.04], ["B", -2.41, 0.02, 2.41], ["B", 0.04, 2.45, 2.36], ["B", 2.47, 2.47, -0.05], ["B", 0.05, 2.47, -2.47], ["B", 2.47, 0.05, -2.47]]}, "notes": {"on all the methods": ["These values are for this defect alone, spread at random, with no clusters or precipitates. The higher concentrations may be far more than the crystal can dissolve.", "Scattering by the defect's spin, or by its hopping between equivalent distortions, is left out.", "Spin–orbit coupling is left out.", "In r²SCAN, the added resistivity at 1e20 per cm³ changes by 7% without the finest mesh of wavevectors, by relaxation times, and by 0.54% if the second neighbours' own force constants come from the strain alone.", "The pure crystal's own force constants and scattering rates were calculated once beforehand, in 80 core-hours, which the runs below leave out."]}, "run_times": ["r²SCAN relaxation in VASP, 2 runs (64 to 216 atoms): 477 to 1,108 s each on 32 vCPUs (AMD EPYC).", "r²SCAN relaxation in VASP, 2 runs (64 atoms): 123 to 227 s each on 16 vCPUs (AMD EPYC).", "r²SCAN force constants in VASP (64 atoms): 1,834 s on 16 vCPUs (Intel Xeon).", "the change in the force constants, and the supercell's stability, 4 runs: 1 to 2 s each on 4 vCPUs (AMD EPYC, Intel Xeon).", "r²SCAN force constants in VASP, 3 runs (216 atoms): 1,785 to 2,954 s each on 32 vCPUs (AMD EPYC).", "the T-matrix, and the Boltzmann equation in phono3py, 3 runs: 243 to 423 s each on 16 vCPUs (AMD EPYC).", "the scattering's phase shifts, for any resonances, 3 runs: 69 to 81 s each on 16 vCPUs (AMD EPYC, Intel Xeon).", "HSE06 relaxation in VASP (64 atoms): 2,485 s on 16 vCPUs (AMD EPYC).", "HSE06 single point, with the orbitals' phases, in VASP (64 atoms): 1,027 s on 16 vCPUs (AMD EPYC).", "HSE06 force constants in VASP, 2 runs (64 atoms): 5,245 to 8,443 s each on 16 vCPUs (AMD EPYC).", "PBEsol relaxation in VASP (64 atoms): 85 s on 16 vCPUs (AMD EPYC).", "PBEsol force constants in VASP (64 atoms): 451 s on 16 vCPUs (AMD EPYC)."]}